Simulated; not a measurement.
{"reaction": "[MoO(OH)₃(H₂O)] + C₃H₄O₄ ⇌ [MoO(C₃H₂O₄)(OH)(H₂O)₂] + H₂O", "what": "Exchange of hydroxide, oxide or water for C₃H₄O₄, to give Mo(V) with 1 × malonate, at a net charge of 0", "ligand": {"name": "malonate", "as_a_neutral_molecule": "C₃H₄O₄", "SMILES_without_its_movable_protons,_and_with_its_donors_numbered": "[O-:1]C(=[O:2])CC([O-:3])=[O:4]"}, "about": "An equilibrium in water at 25 °C and infinite dilution, of the sort that decides what wet etches, cleans and polishes dissolve and keep in solution. A complex here has one central atom, and is given in its lowest form found, with whatever number of bound waters that has. Ions and ligands are crossed to fill series, so many of these species would really precipitate, polymerise or react further, or form too slowly to be seen, and none of that is considered.", "series": ["Exchange of hydroxide, oxide or water for C₃H₄O₄, to give M(V) with 1 × malonate, at a net charge of 0", "Exchange of hydroxide, oxide or water for L, with a charge of 0, to give Mo(V) with 1 × L, at a net charge of 0", "Exchange of hydroxide, oxide or water for C₃H₄O₄, to give Mo(V) with n × malonate, at a net charge of 0", "Exchange of hydroxide, oxide or water for C₃H₄O₄, to give Mo(V) with 1 × malonate, at a net charge of q"], "method": {"solvent": "There are two models of the water, both inside a continuum. The fuller one gives each solute 12 explicit outer waters, beyond any that are bound to its centre. The other has no outer waters. The continuum has no hydrogen bonds, and hydrates small or highly charged ions too weakly, so without outer waters a reaction that neutralises charge is often too favourable by many powers of ten.", "structures": "The learned potential OrbMol-v2, with a cheap continuum and corrections from DFT, searched the number of bound waters, the donors, the protons' places, the shape and the conformation. The lowest forms were then relaxed in B3LYP-D4 by PySCF, in C-PCM water with SMD's radii, with def2-SVP on H to F, def2-TZVP on heavier atoms (less the main groups' f functions), and diffuse functions on N, chalcogens and halogens. They were ranked by their free energy in ωB97M-V, the main method, less 8 kJ/mol for each bound water, which is our estimate of its gain from outer waters. The lowest was given outer waters, as were any close second and any likely form with one or two more bound waters, which may last only among outer ones. The lowest of those was then taken, by that method and the potential's vibrations, or by DFT's own where those were in doubt. It's used in every method. The model with no outer waters uses the form from which that cluster was begun, which needn't be its own lowest. Except under its clusters, a species is described below as it is with no outer waters.", "outer_waters": "The learned potential searched about 250 arrangements of the outer waters on that form, and B3LYP-D4 relaxed the whole of the likeliest cluster in which the solute keeps its protons and ligands. Its vibrations are from one-sided differences of DFT's forces, less the potential's estimate of their anharmonic error. A solute X has the chemical potential of X(H₂O)₁₂, less that of (H₂O)₁₂ at a twelfth of the liquid's concentration. One minimum so stands for the liquid's many arrangements. Bound waters may come off as it relaxes, which leaves more than 12 outer ones, and those further ones are subtracted at water's own chemical potential. The solute's conformation isn't searched again among the waters, so it may keep an inner hydrogen bond that they would really open. A free ligand, or an ion with only water's ligands, usually has the mean of two or three independent searches. Any CCSD(T) value with outer waters is ωB97M-V's, plus what CCSD(T) changes in the reaction without them, in which each proton is for this counted as H₃O⁺ less H₂O. There is none if a species has another form among the waters.", "free_energies": "All methods share the terms for nuclear motion: a rigid rotor with B3LYP-D4's unscaled harmonic vibrations, from differences of its forces, with Grimme's free-rotor entropy for modes under about 100 cm⁻¹. Small imaginary wavenumbers, which waters' nearly free turns often give, count as real. The terms include the spin's multiplicity and the symmetry number, which for a complex and its clusters is that of its donors on the nearest ideal polyhedron, halved if it's chiral and its ligand isn't. A linear complex has the whole molecule's, if that is larger. Other forms, conformers and orbital degeneracy aren't counted. Solutes are at 1 mol/L, and water is the pure liquid.", "stand_ins": "So it searched again, with a closed-shell element standing in for the centre, for the outer waters of [MoO(OH)₃(H₂O)], and for the outer waters of [MoO(C₃H₂O₄)(OH)(H₂O)₂]. DFT relaxed both results with the real element, and the second was taken if it was clearly lower or a new form.", "open_forms": "Where one of the free ligand's lowest forms was closed by a hydrogen bond from an acidic OH, its open conformers were searched too, and the lowest was also given outer waters, unless it lay far higher.", "energies": "Final energies are single points by PySCF, in the def2-TZVPD basis with density fitting, in SMD's continuum of water at 25 °C, with SMD18's radii for Br and I and at least 2 Å for each metal. Elements past Kr have def2's scalar-relativistic core potentials, and there is no other relativity, no spin–orbit coupling and no counterpoise correction. The second continuum is C-PCM, with 1.2 times the van der Waals radii (1.32 Å for H, and at least 2.4 Å for metals) and no surface tensions. The values in a vacuum are on the same structures. There most ions with two or more negative charges don't bind their last electrons, which only the basis holds in. Open shells are unrestricted. Several fillings of the centre's open shell were tried where its levels lie close.", "water": "With outer waters, a water molecule's chemical potential is the step from (H₂O)₁₂ to (H₂O)₁₃, by the means of about 16 searches of each. Without them, it's that of one molecule in the continuum, at 55.34 mol/L.", "properties": "Charges, spins and Wiberg's bond orders are of ωB97M-V's orbitals in SMD, in intrinsic atomic orbitals that are built on the free atoms' Hartree–Fock orbitals. The frontier levels are that calculation's too, where the lowest empty one is often a diffuse state, and the dipole is about the centre of mass.", "tests": "Of 464 species that were searched again with twice the starts, 13 came out over 14 kJ/mol lower with outer waters, which is 2.5 powers of ten in a constant, and 13 as much higher. The largest fall was 25 kJ/mol. Of 925 searches of outer waters on ions that had several, 1 ended over 25 kJ/mol above their middle one, or the lower of two. Such a stray is left out, but wouldn't be noticed in a complex with a ligand, which nearly always has only one. In 189 reactions with no outer waters, ωB97M-V/def2-QZVPPD was 2.9 kJ/mol from the main method on average (4.2% of their free energies' mean size). In 189 reactions with no outer waters, ωB97M-V by Psi4 was 0.9 kJ/mol from the main method on average (1.3% of their free energies' mean size).", "runs": "The runs below include those on rival forms, whose warnings needn't apply to the forms that are used."}, "results": [{"model": "with 12 outer waters", "equation": "[MoO(OH)₃(H₂O)] + C₃H₄O₄ ⇌ [MoO(C₃H₂O₄)(OH)(H₂O)₂] + H₂O", "known_error": "We found too few measured constants of this sort to check it. As a rough guide, this is the check of our binding constants. Against 553 binding constants that were measured, or follow from measured constants, ωB97M-V's values with 12 outer waters were 2.5 powers of ten off on average (50% of their mean size), with a mean error of +1.8.", "scatter": "Independent searches of one solute's outer waters scatter by about 6 kJ/mol, which here is a standard deviation of about 1.4 in the value.", "log₁₀ K of exchange": {"ωB97M-V": 5.8, "PBE0-D3(BJ)": 4.9, "r²SCAN-D4": 4.7}, "agreement": "The 3 methods agree in sign, and span 1.1, or 19% of ωB97M-V's value. They share the structures and the model of the water, whose errors aren't in that spread."}, {"model": "with no outer waters", "equation": "[MoO(OH)₃(H₂O)] + C₃H₄O₄ ⇌ [MoO(C₃H₂O₄)(OH)(H₂O)₂] + H₂O", "known_error": "We found too few measured constants of this sort to check it. As a rough guide, this is the check of our binding constants. Against 553 binding constants that were measured, or follow from measured constants, ωB97M-V's values with no outer waters were 9.3 powers of ten off on average (185% of their mean size), with a mean error of +9.3.", "log₁₀ K of exchange": {"ωB97M-V": 4.7, "PBE0-D3(BJ)": 4.3, "r²SCAN-D4": 4.4, "LC-ωPBE-D3(BJ)": 5.3}, "agreement": "The 4 methods agree in sign, and span 1.0, or 21% of ωB97M-V's value. They share the structures and the model of the water, whose errors aren't in that spread.", "in_another_continuum": {"ωB97M-V in C-PCM": 4.5}}], "species": [{"species": "[MoO(OH)₃(H₂O)]", "spin": "doublet", "spins_tried": ["doublet"], "ωB97M-V_⟨S²⟩": 0.755, "coordination_number": 5, "shape": "distorted trigonal bipyramidal", "opposite_each_other": ["H₂O and OH"], "bonds_to_the_centre": [{"donor": "O", "B3LYP-D4_lengths_Å": [1.694], "ωB97M-V_bond_orders": [1.79]}, {"donor": "OH", "B3LYP-D4_lengths_Å": [1.934, 1.94, 1.941], "ωB97M-V_bond_orders": [0.76, 0.72, 0.72]}, {"donor": "H₂O", "B3LYP-D4_lengths_Å": [2.186], "ωB97M-V_bond_orders": [0.29]}], "ωB97M-V_charges_e": {"Mo": 1.84, "OH, on average": -0.47, "O": -0.63, "H₂O": 0.2}, "ωB97M-V_spin_on_the_centre": 0.99, "most_positive_proton": {"on": "O", "ωB97M-V_charge_e": 0.447, "B3LYP-D4_bond_length_Å": 0.973}, "ωB97M-V_levels_eV": {"highest filled": -9.042, "lowest empty": 0.038}, "ωB97M-V_dipole_D": 5.9, "symmetry_number": 1, "searched": {"relaxations by the learned potential": 264, "constitutions ranked by DFT": 15}, "its_clusters_with_outer_waters": [{"hydrogen_bonds_given_to_the_outer_waters": 5, "hydrogen_bonds_taken_from_them": 6, "ωB97M-V_charge_on_them_e": 0.0, "B3LYP-D4_bonds_to_the_centre_Å": {"O": [1.686], "OH": [1.956, 1.964, 1.967], "H₂O": [2.107]}}, {"hydrogen_bonds_given_to_the_outer_waters": 5, "hydrogen_bonds_taken_from_them": 5, "ωB97M-V_charge_on_them_e": 0.06, "B3LYP-D4_bonds_to_the_centre_Å": {"O": [1.688], "OH": [1.952, 1.966, 1.971], "H₂O": [2.087]}}]}, {"species": "C₃H₄O₄", "spin": "singlet", "the_ligands'_movable_protons_are_on": {"carboxyl O": 2}, "most_positive_proton": {"on": "O", "ωB97M-V_charge_e": 0.434, "B3LYP-D4_bond_length_Å": 0.977}, "ωB97M-V_most_negative_donor's_charge_e": -0.59, "ωB97M-V_levels_eV": {"highest filled": -10.992, "lowest empty": 0.852}, "ωB97M-V_dipole_D": 4.01, "symmetry_number": 1, "searched": {"relaxations by the learned potential": 352, "constitutions ranked by DFT": 2}, "its_clusters_with_outer_waters": [{"hydrogen_bonds_given_to_the_outer_waters": 2, "hydrogen_bonds_taken_from_them": 4, "ωB97M-V_charge_on_them_e": 0.11}, {"hydrogen_bonds_given_to_the_outer_waters": 2, "hydrogen_bonds_taken_from_them": 5, "ωB97M-V_charge_on_them_e": 0.05}, {"hydrogen_bonds_given_to_the_outer_waters": 2, "hydrogen_bonds_taken_from_them": 3, "ωB97M-V_charge_on_them_e": 0.13}]}, {"species": "[MoO(C₃H₂O₄)(OH)(H₂O)₂]", "spin": "doublet", "spins_tried": ["doublet"], "ωB97M-V_⟨S²⟩": 0.756, "coordination_number": 6, "shape": "distorted octahedral", "opposite_each_other": ["H₂O and O", "H₂O and carboxyl O of C₃H₂O₄", "OH and carboxyl O of C₃H₂O₄"], "bonds_to_the_centre": [{"donor": "carboxyl O of C₃H₂O₄", "B3LYP-D4_lengths_Å": [1.993, 2.037], "ωB97M-V_bond_orders": [0.57, 0.49]}, {"donor": "O", "B3LYP-D4_lengths_Å": [1.675], "ωB97M-V_bond_orders": [1.96]}, {"donor": "OH", "B3LYP-D4_lengths_Å": [1.929], "ωB97M-V_bond_orders": [0.77]}, {"donor": "H₂O", "B3LYP-D4_lengths_Å": [2.155, 2.379], "ωB97M-V_bond_orders": [0.32, 0.17]}], "ωB97M-V_charges_e": {"Mo": 1.81, "C₃H₂O₄": -1.21, "OH": -0.43, "O": -0.5, "H₂O, on average": 0.17}, "ωB97M-V_spin_on_the_centre": 0.98, "most_positive_proton": {"on": "O", "ωB97M-V_charge_e": 0.453, "B3LYP-D4_bond_length_Å": 0.974}, "ωB97M-V_levels_eV": {"highest filled": -9.405, "lowest empty": -0.506}, "ωB97M-V_dipole_D": 13.9, "symmetry_number": 0.5, "searched": {"relaxations by the learned potential": 220, "constitutions ranked by DFT": 27}, "B3LYP-D4_harmonic_wavenumbers_cm⁻¹": "52 55 65 88 99 132 150 163 180 192 195 231 250 258 273 286 326 360 371 376 417 458 476 558 563 602 644 707 736 752 812 949 966 979 999 1162 1264 1304 1345 1386 1569 1583 1670 1702 3041 3170 3706 3750 3752 3780 3831", "B3LYP-D4_atoms_Å": "Mo 0.000 0.000 0.000; O 1.164 -1.424 -0.769; C 1.028 -2.734 -0.780; O 1.783 -3.437 -1.438; C -0.057 -3.343 0.091; C -1.433 -2.696 0.025; O -1.488 -1.390 0.051; O -2.448 -3.384 -0.006; H -0.141 -4.412 -0.126; H 0.284 -3.228 1.136; O 1.081 1.338 -0.872; O 0.465 0.017 1.609; O -1.488 1.542 0.227; O -0.953 -0.009 -2.180; H 1.870 1.042 -1.356; H -1.409 2.326 -0.345; H -2.424 1.273 0.211; H -0.870 0.813 -2.689; H -1.884 -0.277 -2.252", "its_clusters_with_outer_waters": [{"hydrogen_bonds_given_to_the_outer_waters": 5, "hydrogen_bonds_taken_from_them": 5, "ωB97M-V_charge_on_them_e": 0.14, "B3LYP-D4_bonds_to_the_centre_Å": {"carboxyl O of C₃H₂O₄": [2.017, 2.073], "O": [1.675], "OH": [1.946], "H₂O": [2.105, 2.329]}}], "the_first_cluster's_B3LYP-D4_atoms_Å": "Mo 0.000 0.000 0.000; O 0.481 -1.744 -0.892; C -0.045 -2.927 -0.713; O 0.271 -3.880 -1.424; C -1.037 -3.090 0.424; C -2.181 -2.085 0.415; O -1.885 -0.827 0.245; O -3.338 -2.469 0.589; H -1.441 -4.106 0.423; H -0.479 -2.929 1.364; O 1.459 0.883 -0.937; O 0.586 -0.239 1.551; O -0.756 1.924 0.395; O -0.993 0.375 -2.073; H 1.744 0.468 -1.776; H -1.016 2.460 -0.419; H -1.514 2.003 1.059; H -1.186 1.340 -2.197; H -1.810 -0.131 -2.350; O 0.632 -2.956 -4.066; H 0.878 -2.007 -3.962; H 0.658 -3.315 -3.153; O 1.200 -0.263 -3.628; H 1.302 0.313 -4.401; H 0.345 0.001 -3.213; O 0.393 4.787 -2.771; H 1.078 4.356 -2.198; H 0.684 4.625 -3.681; O -5.152 -1.383 -1.245; H -5.071 -0.468 -0.900; H -4.642 -1.890 -0.579; O -4.100 2.794 -2.190; H -4.176 2.276 -3.036; H -4.803 3.460 -2.212; O -2.081 -3.046 -4.382; H -2.280 -3.009 -5.330; H -1.090 -3.004 -4.323; O -3.091 -0.918 -3.029; H -2.776 -1.723 -3.514; H -3.825 -1.193 -2.427; O -4.040 1.231 -4.391; H -4.896 1.003 -4.784; H -3.715 0.394 -3.969; O -1.435 3.009 -1.868; H -2.395 3.165 -2.029; H -0.891 3.720 -2.289; O 2.054 3.531 -1.019; H 3.008 3.580 -1.174; H 1.844 2.562 -0.988; O -4.119 0.980 -0.083; H -3.319 0.417 -0.133; H -4.061 1.620 -0.830; O -2.801 2.107 2.020; H -3.458 1.799 1.347; H -3.040 3.026 2.219"}], "run_times": ["a search by a learned potential (OrbMol-v2, with a cheap continuum), with single points by B3LYP-D4 in C-PCM water in PySCF, 3 runs (3 to 14 atoms): 18 to 197 s each on 8 vCPUs (AMD EPYC).", "relaxation of the likeliest forms by B3LYP-D4 in C-PCM water, in PySCF (14 atoms): 350 s on 8 vCPUs (AMD EPYC).", "a search by a learned potential (OrbMol-v2, with a cheap continuum), with single points and forces by B3LYP-D4 in C-PCM water in PySCF, 2 runs (11 to 14 atoms): 156 to 196 s each on 8 vCPUs (AMD EPYC).", "relaxation of the likeliest forms by B3LYP-D4 in C-PCM water, in PySCF, 3 runs (3 to 11 atoms): 17 to 144 s each on 4 vCPUs (AMD EPYC).", "vibrations by B3LYP-D4 in C-PCM water, in PySCF, 4 runs (3 to 11 atoms): 5 to 342 s each on 4 vCPUs (AMD EPYC).", "def2-TZVPD single points in PySCF, in four functionals in SMD water, and in ωB97M-V also in C-PCM and a vacuum, 14 runs (3 to 22 atoms): 11 to 1,397 s each on 4 vCPUs (AMD EPYC, Intel Xeon).", "vibrations by B3LYP-D4 in C-PCM water, in PySCF, 4 runs (14 to 22 atoms): 214 to 1,029 s each on 16 vCPUs (AMD EPYC, Intel Xeon).", "a search of outer waters by a learned potential (OrbMol-v2, with a cheap continuum), 12 runs (47 to 58 atoms): 547 to 1,369 s each on 32 vCPUs (AMD EPYC, Intel Xeon).", "relaxation with outer waters by B3LYP-D4 in C-PCM water, in PySCF, 14 runs (47 to 50 atoms): 398 to 1,419 s each on 16 vCPUs (AMD EPYC, Intel Xeon).", "a search of outer waters by a learned potential (OrbMol-v2, with a cheap continuum), with a closed-shell stand-in for the centre, 6 runs (47 to 58 atoms): 567 to 2,010 s each on 32 vCPUs (AMD EPYC, Intel Xeon).", "def2-TZVPD single points in PySCF, in three functionals in SMD water, 10 runs (47 to 50 atoms): 655 to 1,502 s each on 16 vCPUs (AMD EPYC, Intel Xeon).", "vibrations with outer waters by B3LYP-D4 in C-PCM water, in PySCF, 11 runs (47 to 55 atoms): 1,495 to 2,318 s each on 32 vCPUs (AMD EPYC, Intel Xeon).", "a search by a learned potential (OrbMol-v2, with a cheap continuum), with single points and forces by B3LYP-D4 in C-PCM water in PySCF (22 atoms): 2,068 s on 16 vCPUs (Intel Xeon).", "relaxation of the likeliest forms by B3LYP-D4 in C-PCM water, in PySCF (22 atoms): 1,079 s on 16 vCPUs (AMD EPYC).", "relaxation with outer waters by B3LYP-D4 in C-PCM water, in PySCF, 4 runs (55 to 58 atoms): 1,388 to 2,563 s each on 32 vCPUs (AMD EPYC).", "def2-TZVPD single points in PySCF, in three functionals in SMD water, 2 runs (55 to 58 atoms): 1,530 to 1,559 s each on 32 vCPUs (AMD EPYC)."]}